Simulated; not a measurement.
{"formula": "YPdZn", "space_group": "C2/m", "property": "electric field gradients and quadrupole couplings", "method": {"name": "r²SCAN", "program": "our DFT code", "known_error": "In our tests on 74 crystals, 83 quadrupole couplings of various elements lay typically 10% from the measured ones, and within 25% four times in five, though small ones can be far off."}, "notes": ["The gradients are for atoms at rest. Vzz is the tensor's principal value of largest size. A coupling is the size of eQVzz/h, for the isotope's tabulated quadrupole moment Q (Stone, IAEA, INDC(NDS)-0833, 2021).", "The gradient at Pd is what is left of large parts that cancel. In our repeats of gradients over 0.3 × 10²¹ V/m² that passed our other checks, our DFT code's and VASP's sizes differed by over a quarter at 3 of 36 sites of Pd and 12 of 55 of Pt."], "caution": "Some of these results are doubtful; see the notes after them.", "structure": {"cell": {"a": 9.912, "b": 4.388, "c": 6.871, "beta": 128.42}, "sites": [["Y", "4i", 0.0511, 0, 0.3038], ["Pd", "4i", 0.3326, 0, 0.2886], ["Zn", "4i", 0.3343, 0, 0.8997]], "relaxed_in": "r²SCAN", "starting_structure": "a calculated one from the Alexandria database"}, "values": {"sites": {"Y": {"Vzz_1e21_V_per_m2": -0.6, "asymmetry": 0.94}, "Pd": {"Vzz_1e21_V_per_m2": 10.8, "asymmetry": 0.18, "isotope": "105Pd", "quadrupole_coupling_size_MHz": 172, "highest_NQR_line_MHz": 51.3}, "Zn": {"Vzz_1e21_V_per_m2": 3.77, "asymmetry": 0.5, "Vzz_axis": "towards a neighbouring Pd", "isotope": "67Zn", "quadrupole_coupling_size_MHz": 11.1, "highest_NQR_line_MHz": 3.2}}}, "ground_state": {"method": "r²SCAN", "program": "our DFT code", "energy_above_hull_meV_per_atom": 46, "magnetic_order": "none"}, "notes_on_the_results": {"notes": ["At Y and Pd, a coarser mesh of k-points may change the gradient by up to a quarter, or by 0.04 × 10²¹ V/m² where it is small.", "Where the asymmetry is near 1, Vzz's sign and axis say little.", "The remaining notes are on the crystal's structure and ground state.", "The crystal lies 46 meV per atom above another structure of this formula, one from the Materials Project in space group Pnma."]}, "run_times": {"this_property": ["Our DFT code, r²SCAN single point with electric field gradients, 2 runs (6 atoms): 17 s (1,600 k-points) and 41 s (3,456 k-points) on 16 vCPUs (Intel Xeon)."]}}